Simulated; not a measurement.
{"formula": "C16H10N4O4", "space_group": "P-1", "property": "effective masses", "method": {"name": "r²SCAN+rVV10 without spin–orbit coupling or phonons, as the bare bands' conductivity masses, averaged over each edge's carriers at 300 K", "program": "The DFT code and BoltzTraP2 26.3.1"}, "notes": ["A carrier's mass is the harmonic mean over directions.", "The distance to the next band is the least at one k-point, among the states within 0.1 eV of the edge.", "A density-of-states mass gives the effective density of states at 300 K, and can lie under the conductivity mass where a band isn't parabolic.", "Values are capped at 50 mₑ. A heavier mass is only rough, and the interpolation's noise can make it far too light.", "Coordinates of k are in the reciprocal axes of the conventional cell.", "The remaining notes are on the crystal's structure and ground state.", "In a crystal of molecules, the gap in r²SCAN+rVV10 was typically 35 to 45% narrower than by G₀W₀ in our tests."], "values": {"electron_mass_mₑ": 9.6, "electron_masses_by_direction_mₑ": {"at 3° from [110]": 3.5, "at 11° from [1−10]": 44, "normal to the ab plane": "over 50"}, "electron_density_of_states_mass_mₑ": 9.2, "effective_density_of_conduction_states_at_300_K_per_cm3": 7e+20, "conduction_bottom_at": "zone-boundary point k = (0.5, 0, 0)", "distance_to_the_next_conduction_band_eV": 0.14, "hole_mass_mₑ": 11, "hole_masses_by_direction_mₑ": {"at 3° from a": 4.9, "at 17° from [111]": 16, "at 10° from [01−1]": "over 50"}, "hole_density_of_states_mass_mₑ": 6.4, "effective_density_of_valence_states_at_300_K_per_cm3": 4.1e+20, "valence_top_at": "zone-boundary point k = (0.5, 0, −0.5)", "distance_to_the_next_valence_band_eV": 0.02}, "structure": {"cell": {"a": 7.864, "b": 9.942, "c": 10.54, "alpha": 108.08, "beta": 106.39, "gamma": 100.33}, "sites": [["C", "2i", 0.0148, 0.2859, 0.4235], ["C", "2i", 0.0796, 0.834, 0.824], ["C", "2i", 0.1882, 0.8973, 0.3293], ["C", "2i", 0.2078, 0.6386, 0.2336], ["C", "2i", 0.2138, 0.7736, 0.2197], ["C", "2i", 0.2214, 0.9543, 0.9554], ["C", "2i", 0.2203, 0.5229, 0.1254], ["C", "2i", 0.24, 0.5497, 0.0075], ["C", "2i", 0.2379, 0.7899, 0.0975], ["C", "2i", 0.2599, 0.4366, 0.8937], ["C", "2i", 0.29, 0.0921, 0.9531], ["C", "2i", 0.2938, 0.0479, 0.5726], ["C", "2i", 0.277, 0.9367, 0.0866], ["C", "2i", 0.4037, 0.208, 0.0801], ["C", "2i", 0.4457, 0.7015, 0.6596], ["C", "2i", 0.4434, 0.1808, 0.2055], ["H", "2i", 0.0371, 0.7242, 0.4937], ["H", "2i", 0.034, 0.397, 0.4235], ["H", "2i", 0.145, 0.2588, 0.4368], ["H", "2i", 0.1548, 0.0355, 0.5754], ["H", "2i", 0.1949, 0.6232, 0.3283], ["H", "2i", 0.2121, 0.4156, 0.1322], ["H", "2i", 0.2491, 0.109, 0.8536], ["H", "2i", 0.3413, 0.1475, 0.5541], ["H", "2i", 0.3893, 0.0495, 0.6704], ["H", "2i", 0.4603, 0.3169, 0.0834], ["O", "2i", 0.0634, 0.2373, 0.177], ["O", "2i", 0.0776, 0.9637, 0.3004], ["O", "2i", 0.1254, 0.8195, 0.7096], ["O", "2i", 0.2973, 0.921, 0.4606], ["N", "2i", 0.2495, 0.6795, 0.993], ["N", "2i", 0.2816, 0.3467, 0.8043], ["N", "2i", 0.3557, 0.6054, 0.5519], ["N", "2i", 0.3848, 0.0479, 0.209]], "relaxed_in": "r²SCAN+rVV10", "starting_structure": "a measured one from the Crystallography Open Database"}, "ground_state": {"method": "r²SCAN+rVV10", "program": "dft", "energy_above_hull_meV_per_atom": 319, "magnetic_order": "none"}, "notes_on_the_results": {"notes": ["The conduction band comes within 0.02 eV of its bottom at the zone-boundary point k = (0.5, 0, −0.5) too.", "Electrons, whose edge lies at the zone-boundary point k = (0.5, 0, 0): 3.49 mₑ at 3° from [110], 43.7 at 11° from [1−10] and 430 normal to the ab plane, with a harmonic mean of 9.62. Their band comes within 0.02 eV of that edge at the zone-boundary point k = (0.5, 0, −0.5), where the gap counts as direct. Their density-of-states mass, with all bands and valleys, is 9.19 mₑ. At the edge's own wavevector, the next band lies 0.32 eV higher. Among the states within 0.1 eV of the edge, that vertical distance falls to about 0.14 eV.", "Holes, whose edge lies at the zone-boundary point k = (0.5, 0, −0.5): 4.92 mₑ at 3° from a, 15.8 at 17° from [111] and 54 at 10° from [01−1], with a harmonic mean of 10.5. Their density-of-states mass, with all bands and valleys, is 6.42 mₑ. At the edge's own wavevector, the next band lies 0.17 eV lower. Among the states within 0.1 eV of the edge, that vertical distance falls to about 0.02 eV.", "The remaining notes are on the crystal's structure and ground state.", "Its volume ends 9% smaller than in the measured structure from which it began. The calculation leaves out thermal and zero-point expansion."], "on_the_method": {"known_error": "We have no test on crystals of molecules or on bands as narrow as its electrons' and holes', whose masses depend strongly on the functional, and whose real carriers often hop as small polarons."}}, "run_times": {"this_property": ["r²SCAN+rVV10 single point with band energies, 4 runs (68 atoms, 18 k-points): from 31 s (bands at 50 k-points) to 2.5 min (bands at 320 k-points) on 16 vCPUs (Intel Xeon), summing to 6.1 min.", "BoltzTraP2, band interpolation and Boltzmann transport (68 atoms, 11 bands, 298 irreducible k-points): 3 s on 4 vCPUs (AMD EPYC).", "Together these used 98 vCPU-minutes."]}}